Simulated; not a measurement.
{"formula": "C8H8O2", "space_group": "P2_1/c", "property": "point defect", "of": {"defect": "C vacancy", "site": ["C", "4e", 0.1567, 0.0202, 0.3786]}, "method": {"name": "r²SCAN+rVV10 supercell at one k-point, searched from several starting structures in PBEsol, corrected for its size, and set against HSE06's band edges", "program": "VASP 6.6.1, with our DFT code for the band edges and the permittivity, and pydefect 0.10.1 for the correction"}, "notes": ["The remaining notes are on the crystal's structure and ground state.", "In a crystal of molecules, the gap in r²SCAN+rVV10 was typically 35 to 45% narrower than by G₀W₀ in our tests."], "caution": "Some of these results are doubtful; see the notes after them.", "structure": {"cell": {"a": 7.35, "b": 8.375, "c": 10.634, "beta": 93.59}, "sites": [["C", "4e", 0.1128, 0.1724, 0.3382], ["C", "4e", 0.1567, 0.0202, 0.3786], ["C", "4e", 0.1624, 0.1965, 0.9147], ["C", "4e", 0.2496, 0.5066, 0.996], ["C", "4e", 0.2574, 0.2208, 0.0315], ["C", "4e", 0.2855, 0.6715, 0.0369], ["C", "4e", 0.2988, 0.1256, 0.5715], ["C", "4e", 0.3763, 0.7026, 0.1647], ["H", "4e", 0.0399, 0.1925, 0.2479], ["H", "4e", 0.1162, 0.581, 0.8201], ["H", "4e", 0.1652, 0.5343, 0.4275], ["H", "4e", 0.2953, 0.1187, 0.0902], ["H", "4e", 0.2977, 0.6513, 0.2387], ["H", "4e", 0.3692, 0.1085, 0.6631], ["H", "4e", 0.3891, 0.6691, 0.6791], ["H", "4e", 0.5117, 0.6478, 0.1725], ["O", "4e", 0.1147, 0.0512, 0.872], ["O", "4e", 0.24, 0.7164, 0.4665]], "relaxed_in": "r²SCAN+rVV10", "starting_structure": "a measured one from the Crystallography Open Database"}, "values": {"host_band_gap_eV": 3.69, "stable_charges": [1, 0], "transition_levels": [{"charges": "+1/0", "above_valence_band_eV": 0.19, "below_conduction_band_eV": 3.5}], "formation_energy_with_fermi_level_at_valence_band_top_eV": {"+1": 0.47, "0": 0.66}, "formation_energy_with_fermi_level_in_mid_gap_eV": 0.66, "growth_for_these_energies": {"chemical_potentials_from_elements_at_0_K_eV": {"C": 0.0}, "in_equilibrium_with": ["the phases into which the crystal would decompose, in its place", "elemental C", "solid CH₄ from the Materials Project"]}, "unpaired_electrons": {"+1": 1, "0": 0}, "capture_of_a_carrier": {"charge_before": 1, "captures": "electron", "zero_phonon_line_eV": 3.5, "relaxation_energy_eV": 0.33, "mean_phonon_energy_meV": 151, "huang_rhys_factor": null, "classical_barrier_to_nonradiative_capture_eV": 7.67, "emission_peak_if_radiative_eV": 3.17, "emission_width_at_300_K_eV": 0.52}}, "ground_state": {"method": "r²SCAN+rVV10", "program": "our DFT code", "energy_above_hull_meV_per_atom": 169, "magnetic_order": "none"}, "notes_on_the_results": {"notes": ["Charges from +2 to −2 were calculated, in a supercell of 144 atoms whose images lie 11.1 Å apart. There, at one mean-value k-point, away from Γ, VASP relaxed ten defect structures with PBEsol, and then, with r²SCAN+rVV10, the best at each charge that the defect held. A relaxation stops, often at its first step in the second functional, once it is predicted to gain under 4 meV more in the first or 8 meV in the second, and that gain is counted. One that runs out of steps may have up to 50 meV left. The size correction (after Kumagai and Oba) uses a static permittivity of 2.7 to 4.7 by axis. Of the eight sites that C has, only three were calculated.", "Aligned by the mean electrostatic potential, HSE06's valence-band top lies 0.36 eV below r²SCAN+rVV10's, and its conduction-band bottom 0.40 eV above r²SCAN+rVV10's, whose gap is 2.93 eV with the supercell's settings. Unless it is said below, a deep level stays put while those edges move, so its depth changes by that edge's shift.", "At a charge of 0, one H atom nearby moves 1.9 Å, into the empty site, and then has 1 C at 1.10 Å, while one other H atom moves 1.6 Å towards the site, and 3 atoms have between them formed 1 C–H bond of 1.10 Å and 1 C–C bond of 1.51 Å. At a charge of +1, with one unpaired electron and 48% of the atoms' spin on two C and one O, one H atom nearby moves 1.9 Å, into the empty site, and then has 1 C at 1.10 Å, while one other H atom moves 1.6 Å towards the site, and 3 atoms have between them formed 1 C–H bond of 1.10 Å and 1 C–C bond of 1.50 Å.", "By these energies the crystal can't form from H₂ and O₂ at 1000 K and 1 bar (−0.71 eV for H and −1.10 eV for O), so, of the growths that its competing phases allow, the one that needs the least of those gases is taken, whether or not it is the best. These energies put the crystal 169 meV per atom above its competing phases of other formulas, so it is taken as level with them, which narrows the chemical potentials' range or fixes them.", "At a charge of +1 the defect can capture an electron from the conduction-band bottom, which frees 3.50 eV. The atoms then move, by 1.9 amu^½ Å in mass-weighted distance, and give 0.33 eV to phonons, so the emission peaks at 3.17 eV. Of that relaxation, 0.10 eV is the correction for the cell's size, mostly for the ions' polarisation beyond it. The motion and its forces are only those within the cell. By the forces that set off that motion, the phonons' mean energy is 151 meV, and so the Huang–Rhys factor is 2.2. That makes the band 0.52 eV wide at half its height in the cold, and 0.52 eV at 300 K. The two states' parabolas cross 7.7 eV up, which is the classical barrier to capture without light. Any error in HSE06's gap passes into these energies. Stiff modes rule the phonons' mean energy, and far softer ones the atoms' motion, so that Huang–Rhys factor can't be trusted. The electron is taken from its band's edge, though by this method it first traps itself in this crystal, by perhaps 0.19 eV, which would lower the zero-phonon line by as much. In our tests in GaN, this method's emission peaks were 0.15 to 0.9 eV too low.", "It didn't settle on every site, so a lower one may have been missed.", "No growth is in equilibrium with so unstable a crystal. Its own atoms' chemical potentials are on average 0.17 eV higher than those that are used, and one element's may be many times that, which would shift the formation energies, but not the levels.", "The level (+1/0) lies inside r²SCAN's own valence band, and would leave the gap if it moved with that edge to HSE06's. By this method, the last hole at a charge of +1 is bound hardly more deeply, if at all, than one that traps itself in the perfect crystal, which gains perhaps 0.26 eV with its self-interaction avoided. So it may belong or pass to the host, and that charge may not be stable. Only the nearest neighbours are listed, so longer bonds may be left out. HSE06 often makes so wide a gap too narrow, by a few tenths of an eV or, in the widest, by over 2 eV, so levels may lie further from one edge or both than is given, and one just inside the true gap may be missed. The edges' error also passes into the formation energies of charged states, and of those with a shallow or localised carrier.", "The remaining notes are on the crystal's structure and ground state.", "Its volume ends 5% smaller than in the measured structure from which it began. The calculation leaves out thermal and zero-point expansion."], "on_the_method": {"known_error": "This sort of defect wasn't checked systematically, but donors' levels deeper than 0.1 eV were 0.4 eV from measured ones on average, and anion vacancies' 0.6 eV; formation energies were 0.5 eV off for Schottky and Frenkel pairs, nearly all in halides, and a like calculation of neutral oxygen vacancies was 0.8 eV off."}}, "run_times": {"this_property": ["Our DFT code, r²SCAN single point, 2 runs (72 atoms): 7 s (18 k-points) and 13 s (60 k-points) on 16 vCPUs (AMD EPYC).", "Our DFT code, r²SCAN single point with band energies, 3 runs (72 atoms): from 7 s (36 k-points, bands at 4 k-points) to 21 s (18 k-points, bands at 68 k-points) on 16 vCPUs (AMD EPYC), summing to 36 s.", "Our DFT code, HSE06 single point (72 atoms, 18 k-points): 1.9 min on 32 vCPUs (AMD EPYC).", "Our DFT code, r²SCAN DFPT Γ-point phonons, permittivity and Born charges with their ground state (72 atoms, 24 k-points, further k-points of its own for the field's response): 3.5 min on 16 vCPUs (AMD EPYC).", "pydefect, finite-size charge corrections, 9 runs: 2 to 3 s each on 4 vCPUs (AMD EPYC), summing to 24 s.", "Its runs, timed or not, include those on the perfect crystal, and any on an element, but not those behind its hull of competing phases."]}}